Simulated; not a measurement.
{"series": "Responses to fields and strains: AlN with n Y on cation sites, in a cell of 48 formula units, as a film at +2% strain", "what_changes": "the number n", "about": "These values are gathered from the members' own records, and the series may have further members that aren't given here. A pair of members is compared in the methods that have both. The methods disagree on it if two put it in opposite orders, each by more than any stated margin, and it's otherwise too close to tell if one is within that margin. Signs are counted likewise. A percentage is null where the mean size is within the margin. Agreement between methods doesn't show that they're right.", "quantities": [{"quantity": "the wurtzite phase's static permittivity along c", "methods_and_checks": ["DFT, for one domain at 0 K, from structures that the learned potential PET-MAD proposed. Each functional has its own relaxations. Against measurements, the static permittivity of stress-free cells in r²SCAN+rVV10 had errors of −35 to +15% (9 values) in AlN and its alloys."], "members": [{"member": "n = 0 (Al48N48)", "r²SCAN+rVV10": 9.54, "r²SCAN": 9.54, "PBEsol": 10.27, "LDA": 9.99}, {"member": "n = 4 (Al44Y4N48)", "r²SCAN+rVV10": 10.77, "r²SCAN": 10.79, "PBEsol": 11.62, "LDA": 11.32}, {"member": "n = 8 (Al40Y8N48)", "r²SCAN+rVV10": 11.93, "r²SCAN": 11.97, "PBEsol": 12.89, "LDA": 12.56}, {"member": "n = 16 (Al32Y16N48)", "r²SCAN+rVV10": 14.72, "r²SCAN": 14.86, "PBEsol": 15.79, "LDA": 15.33}], "agreement": {"margin": 0.05, "all methods": {"on_each_member's_sign": {"agree": 4, "disagree": 0}, "on_each_pair's_order": {"agree": 6, "disagree": 0}}, "r²SCAN against r²SCAN+rVV10": {"on_each_member's_sign": {"agree": 4, "disagree": 0}, "on_each_pair's_order": {"agree": 6, "disagree": 0}, "mean_difference": 0.05, "mean_absolute_difference_as_percent_of_the_mean_size": 0.4, "mean_absolute_difference_in_changes_between_members_as_percent_of_their_mean_size": 2.6}, "PBEsol against r²SCAN+rVV10": {"on_each_member's_sign": {"agree": 4, "disagree": 0}, "on_each_pair's_order": {"agree": 6, "disagree": 0}, "mean_difference": 0.902, "mean_absolute_difference_as_percent_of_the_mean_size": 7.7, "mean_absolute_difference_in_changes_between_members_as_percent_of_their_mean_size": 6.8}, "LDA against r²SCAN+rVV10": {"on_each_member's_sign": {"agree": 4, "disagree": 0}, "on_each_pair's_order": {"agree": 6, "disagree": 0}, "mean_difference": 0.56, "mean_absolute_difference_as_percent_of_the_mean_size": 4.8, "mean_absolute_difference_in_changes_between_members_as_percent_of_their_mean_size": 3.6}}}, {"quantity": "the wurtzite phase's e33, in C/m²", "methods_and_checks": ["DFT, for one domain at 0 K, from structures that the learned potential PET-MAD proposed. Each functional has its own relaxations. Against measurements, the constants e of stress-free cells in r²SCAN+rVV10 had errors of −13 to +24% (14 values) in AlN and its alloys."], "members": [{"member": "n = 0 (Al48N48)", "r²SCAN+rVV10": 1.9, "r²SCAN": 1.85, "PBEsol": 2.0, "LDA": 2.07}, {"member": "n = 4 (Al44Y4N48)", "r²SCAN+rVV10": 2.1, "r²SCAN": 2.05, "PBEsol": 2.24, "LDA": 2.31}, {"member": "n = 8 (Al40Y8N48)", "r²SCAN+rVV10": 2.15, "r²SCAN": 2.09, "PBEsol": 2.32, "LDA": 2.39}, {"member": "n = 16 (Al32Y16N48)", "r²SCAN+rVV10": 2.37, "r²SCAN": 2.32, "PBEsol": 2.57, "LDA": 2.63}], "agreement": {"margin": 0.015, "all methods": {"on_each_member's_sign": {"agree": 4, "disagree": 0}, "on_each_pair's_order": {"agree": 6, "disagree": 0}}, "r²SCAN against r²SCAN+rVV10": {"on_each_member's_sign": {"agree": 4, "disagree": 0}, "on_each_pair's_order": {"agree": 6, "disagree": 0}, "mean_difference": -0.0525, "mean_absolute_difference_as_percent_of_the_mean_size": 2.5, "mean_absolute_difference_in_changes_between_members_as_percent_of_their_mean_size": 2.1}, "PBEsol against r²SCAN+rVV10": {"on_each_member's_sign": {"agree": 4, "disagree": 0}, "on_each_pair's_order": {"agree": 6, "disagree": 0}, "mean_difference": 0.152, "mean_absolute_difference_as_percent_of_the_mean_size": 7.2, "mean_absolute_difference_in_changes_between_members_as_percent_of_their_mean_size": 22.6}, "LDA against r²SCAN+rVV10": {"on_each_member's_sign": {"agree": 4, "disagree": 0}, "on_each_pair's_order": {"agree": 6, "disagree": 0}, "mean_difference": 0.22, "mean_absolute_difference_as_percent_of_the_mean_size": 10.3, "mean_absolute_difference_in_changes_between_members_as_percent_of_their_mean_size": 20.5}}}, {"quantity": "the wurtzite phase's d33 with its plane clamped, in pm/V", "methods_and_checks": ["DFT, for one domain at 0 K, from structures that the learned potential PET-MAD proposed. Each functional has its own relaxations. Against measurements, the constants d of stress-free cells in r²SCAN+rVV10 had errors of −22 to +28% (9 values) in AlN and its alloys."], "members": [{"member": "n = 0 (Al48N48)", "r²SCAN+rVV10": 5.85, "r²SCAN": 5.7, "PBEsol": 6.8, "LDA": 6.71}, {"member": "n = 4 (Al44Y4N48)", "r²SCAN+rVV10": 7.42, "r²SCAN": 7.21, "PBEsol": 8.77, "LDA": 8.65}, {"member": "n = 8 (Al40Y8N48)", "r²SCAN+rVV10": 8.34, "r²SCAN": 8.13, "PBEsol": 10.03, "LDA": 9.85}, {"member": "n = 16 (Al32Y16N48)", "r²SCAN+rVV10": 11.38, "r²SCAN": 11.19, "PBEsol": 13.61, "LDA": 13.21}], "agreement": {"margin": 0.05, "all methods": {"on_each_member's_sign": {"agree": 4, "disagree": 0}, "on_each_pair's_order": {"agree": 6, "disagree": 0}}, "r²SCAN against r²SCAN+rVV10": {"on_each_member's_sign": {"agree": 4, "disagree": 0}, "on_each_pair's_order": {"agree": 6, "disagree": 0}, "mean_difference": -0.19, "mean_absolute_difference_as_percent_of_the_mean_size": 2.3, "mean_absolute_difference_in_changes_between_members_as_percent_of_their_mean_size": 1.1}, "PBEsol against r²SCAN+rVV10": {"on_each_member's_sign": {"agree": 4, "disagree": 0}, "on_each_pair's_order": {"agree": 6, "disagree": 0}, "mean_difference": 1.55, "mean_absolute_difference_as_percent_of_the_mean_size": 18.9, "mean_absolute_difference_in_changes_between_members_as_percent_of_their_mean_size": 23.9}, "LDA against r²SCAN+rVV10": {"on_each_member's_sign": {"agree": 4, "disagree": 0}, "on_each_pair's_order": {"agree": 6, "disagree": 0}, "mean_difference": 1.36, "mean_absolute_difference_as_percent_of_the_mean_size": 16.5, "mean_absolute_difference_in_changes_between_members_as_percent_of_their_mean_size": 18.2}}}, {"quantity": "the wurtzite phase's thickness coupling kt², in %", "methods_and_checks": ["DFT, for one domain at 0 K, from structures that the learned potential PET-MAD proposed. Each functional has its own relaxations. Against measurements, the coupling of stress-free cells in r²SCAN+rVV10 had errors of −4 to +94% (7 values) in AlN and its alloys."], "members": [{"member": "n = 0 (Al48N48)", "r²SCAN+rVV10": 11.6, "r²SCAN": 11.1, "PBEsol": 13.0, "LDA": 13.6}, {"member": "n = 4 (Al44Y4N48)", "r²SCAN+rVV10": 14.0, "r²SCAN": 13.4, "PBEsol": 16.0, "LDA": 16.6}, {"member": "n = 8 (Al40Y8N48)", "r²SCAN+rVV10": 14.5, "r²SCAN": 13.9, "PBEsol": 16.9, "LDA": 17.4}, {"member": "n = 16 (Al32Y16N48)", "r²SCAN+rVV10": 17.2, "r²SCAN": 16.5, "PBEsol": 20.0, "LDA": 20.4}], "agreement": {"margin": 0.15, "all methods": {"on_each_member's_sign": {"agree": 4, "disagree": 0}, "on_each_pair's_order": {"agree": 6, "disagree": 0}}, "r²SCAN against r²SCAN+rVV10": {"on_each_member's_sign": {"agree": 4, "disagree": 0}, "on_each_pair's_order": {"agree": 6, "disagree": 0}, "mean_difference": -0.6, "mean_absolute_difference_as_percent_of_the_mean_size": 4.2, "mean_absolute_difference_in_changes_between_members_as_percent_of_their_mean_size": 3.5}, "PBEsol against r²SCAN+rVV10": {"on_each_member's_sign": {"agree": 4, "disagree": 0}, "on_each_pair's_order": {"agree": 6, "disagree": 0}, "mean_difference": 2.15, "mean_absolute_difference_as_percent_of_the_mean_size": 15.0, "mean_absolute_difference_in_changes_between_members_as_percent_of_their_mean_size": 26.6}, "LDA against r²SCAN+rVV10": {"on_each_member's_sign": {"agree": 4, "disagree": 0}, "on_each_pair's_order": {"agree": 6, "disagree": 0}, "mean_difference": 2.67, "mean_absolute_difference_as_percent_of_the_mean_size": 18.7, "mean_absolute_difference_in_changes_between_members_as_percent_of_their_mean_size": 22.5}}}, {"quantity": "the wurtzite phase's C33, in GPa", "methods_and_checks": ["DFT, for one domain at 0 K, from structures that the learned potential PET-MAD proposed. Each functional has its own relaxations. Against measurements, the stiffness of stress-free cells in r²SCAN+rVV10 had errors of −16 to +14% (19 values) in AlN and its alloys."], "members": [{"member": "n = 0 (Al48N48)", "r²SCAN+rVV10": 324.0, "r²SCAN": 325.0, "PBEsol": 295.0, "LDA": 308.0}, {"member": "n = 4 (Al44Y4N48)", "r²SCAN+rVV10": 283.0, "r²SCAN": 284.0, "PBEsol": 255.0, "LDA": 267.0}, {"member": "n = 8 (Al40Y8N48)", "r²SCAN+rVV10": 258.0, "r²SCAN": 258.0, "PBEsol": 231.0, "LDA": 242.0}, {"member": "n = 16 (Al32Y16N48)", "r²SCAN+rVV10": 209.0, "r²SCAN": 208.0, "PBEsol": 189.0, "LDA": 199.0}], "agreement": {"margin": 1.5, "all methods": {"on_each_member's_sign": {"agree": 4, "disagree": 0}, "on_each_pair's_order": {"agree": 6, "disagree": 0}}, "r²SCAN against r²SCAN+rVV10": {"on_each_member's_sign": {"agree": 4, "disagree": 0}, "on_each_pair's_order": {"agree": 6, "disagree": 0}, "mean_difference": 0.25, "mean_absolute_difference_as_percent_of_the_mean_size": 0.3, "mean_absolute_difference_in_changes_between_members_as_percent_of_their_mean_size": 1.9}, "PBEsol against r²SCAN+rVV10": {"on_each_member's_sign": {"agree": 4, "disagree": 0}, "on_each_pair's_order": {"agree": 6, "disagree": 0}, "mean_difference": -26.0, "mean_absolute_difference_as_percent_of_the_mean_size": 9.7, "mean_absolute_difference_in_changes_between_members_as_percent_of_their_mean_size": 7.6}, "LDA against r²SCAN+rVV10": {"on_each_member's_sign": {"agree": 4, "disagree": 0}, "on_each_pair's_order": {"agree": 6, "disagree": 0}, "mean_difference": -14.5, "mean_absolute_difference_as_percent_of_the_mean_size": 5.4, "mean_absolute_difference_in_changes_between_members_as_percent_of_their_mean_size": 4.9}}}]}